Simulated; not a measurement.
{"formula": "C3H11NO7P2Zn", "space_group": "P-1", "property": "infrared spectrum", "method": {"name": "r²SCAN+rVV10, from the harmonic vibrations at Γ and the Born charges, with the response to a field in r²SCAN", "program": "dft", "known_error": "In our tests of r²SCAN on 200 measured infrared and Raman lines of 41 crystals, half of the frequencies were within 1.6% and nine in ten within 7%, soft ones worst, but no intensity was compared with a measurement."}, "notes": ["By symmetry, the optical modes are 75Ag, seen in Raman spectra alone; and 72Au, seen in infrared spectra alone.", "Only a few kinds of bond are examined in naming a mode's motion, so it may also stretch others.", "The lines are at their harmonic, transverse frequencies. Stability away from Γ wasn't calculated. Intensities are areas, averaged over directions and for a mole of the formula as it's written. A relative one has the largest as 100, and is null where symmetry forbids the line. Only the main shares of the kinetic energy are given.", "The remaining notes are on the crystal's structure and ground state.", "The gap in r²SCAN+rVV10 is typically 20 to 30% too narrow, by our tests."], "caution": "Some of these results are doubtful; see the notes after them.", "structure": {"cell": {"a": 7.507, "b": 7.834, "c": 8.453, "alpha": 89.98, "beta": 64.74, "gamma": 82.3}, "sites": [["N", "2i", 0.1002, 0.2541, 0.2802], ["H", "2i", -0.0011, 0.3447, 0.0952], ["H", "2i", 0.0132, 0.0544, 0.1741], ["H", "2i", 0.0765, 0.2957, 0.4065], ["H", "2i", 0.1125, -0.0109, 0.3265], ["H", "2i", 0.1328, 0.8929, 0.5965], ["H", "2i", 0.1762, 0.6129, 0.6835], ["H", "2i", 0.2552, 0.7265, -0.0101], ["H", "2i", 0.3005, 0.627, 0.3381], ["H", "2i", 0.3364, 0.1416, 0.0468], ["H", "2i", 0.361, 0.3505, 0.1063], ["H", "2i", 0.4566, 0.4735, 0.3471], ["Zn", "2i", 0.4182, 0.2301, 0.6373], ["C", "2i", 0.0205, 0.6125, 0.7751], ["C", "2i", 0.0169, 0.0882, 0.2974], ["C", "2i", 0.3172, 0.2269, 0.1569], ["P", "2i", 0.0318, 0.609, 0.221], ["P", "2i", 0.4858, 0.1386, 0.2512], ["O", "2i", 0.0664, 0.6517, 0.3787], ["O", "2i", 0.142, 0.2797, 0.7936], ["O", "2i", 0.2231, 0.6084, 0.0476], ["O", "2i", 0.3102, 0.8783, 0.9002], ["O", "2i", 0.4257, 0.9688, 0.3311], ["O", "2i", 0.4417, 0.5954, 0.318], ["O", "2i", 0.4536, 0.273, 0.3984]], "relaxed_in": "r²SCAN+rVV10", "starting_structure": "a measured one from the Crystallography Open Database"}, "values": {"infrared_active_lines": 72, "strongest_line_cm-1": 2134, "its_intensity_km_per_mol": 5555, "total_intensity_km_per_mol": 19652, "highest_polar_longitudinal_frequency_cm-1": 3252, "lines": [{"frequency_cm-1": 55, "symmetry": "Ag", "relative_intensity": null, "raman_active": true, "kinetic_energy": "O 66%, Zn 19%"}, {"frequency_cm-1": 59, "symmetry": "Ag", "relative_intensity": null, "raman_active": true, "kinetic_energy": "O 51%, Zn 28%"}, {"frequency_cm-1": 60, "symmetry": "Au", "relative_intensity": 0, "raman_active": false, "kinetic_energy": "O 56%, P 22%"}, {"frequency_cm-1": 65, "symmetry": "Ag", "relative_intensity": null, "raman_active": true, "kinetic_energy": "O 57%, P 18%, Zn 16%"}, {"frequency_cm-1": 74, "symmetry": "Au", "relative_intensity": 0, "raman_active": false, "kinetic_energy": "O 58%, Zn 22%"}, {"frequency_cm-1": 75, "symmetry": "Ag", "relative_intensity": null, "raman_active": true, "kinetic_energy": "O 40%, P 22%, C 16%"}, {"frequency_cm-1": 86, "symmetry": "Ag", "relative_intensity": null, "raman_active": true, "kinetic_energy": "O 39%, Zn 27%"}, {"frequency_cm-1": 94, "symmetry": "Au", "relative_intensity": 0, "raman_active": false, "kinetic_energy": "O 70%"}, {"frequency_cm-1": 99, "symmetry": "Ag", "relative_intensity": null, "raman_active": true, "kinetic_energy": "O 61%, Zn 19%"}, {"frequency_cm-1": 106, "symmetry": "Au", "relative_intensity": 0, "raman_active": false, "kinetic_energy": "O 61%"}, {"frequency_cm-1": 117, "symmetry": "Ag", "relative_intensity": null, "raman_active": true, "kinetic_energy": "O 43%, C 19%, Zn 17%"}, {"frequency_cm-1": 121, "symmetry": "Au", "relative_intensity": 0, "raman_active": false, "kinetic_energy": "O 68%"}, {"frequency_cm-1": 126, "symmetry": "Ag", "relative_intensity": null, "raman_active": true, "kinetic_energy": "O 49%"}, {"frequency_cm-1": 129, "symmetry": "Au", "relative_intensity": 0, "raman_active": false, "kinetic_energy": "O 38%, Zn 27%, C 15%"}, {"frequency_cm-1": 140, "symmetry": "Ag", "relative_intensity": null, "raman_active": true, "kinetic_energy": "O 50%, Zn 19%"}, {"frequency_cm-1": 143, "symmetry": "Au", "relative_intensity": 0, "raman_active": false, "kinetic_energy": "O 53%, Zn 23%"}, {"frequency_cm-1": 149, "symmetry": "Ag", "relative_intensity": null, "raman_active": true, "kinetic_energy": "O 69%, Zn 16%"}, {"frequency_cm-1": 149, "symmetry": "Au", "relative_intensity": 1, "raman_active": false, "kinetic_energy": "C 34%, O 32%, H 16%"}, {"frequency_cm-1": 163, "symmetry": "Ag", "relative_intensity": null, "raman_active": true, "kinetic_energy": "O 38%, C 31%"}, {"frequency_cm-1": 172, "symmetry": "Ag", "relative_intensity": null, "raman_active": true, "kinetic_energy": "O 72%"}, {"frequency_cm-1": 176, "symmetry": "Au", "relative_intensity": 2, "raman_active": false, "kinetic_energy": "O 73%, Zn 18%"}, {"frequency_cm-1": 181, "symmetry": "Ag", "relative_intensity": null, "raman_active": true, "kinetic_energy": "O 30%, C 29%"}, {"frequency_cm-1": 195, "symmetry": "Au", "relative_intensity": 4, "raman_active": false, "kinetic_energy": "O 53%"}, {"frequency_cm-1": 205, "symmetry": "Au", "relative_intensity": 0, "raman_active": false, "kinetic_energy": "C 33%, O 23%, H 20%"}, {"frequency_cm-1": 224, "symmetry": "Ag", "relative_intensity": null, "raman_active": true, "kinetic_energy": "C 28%, O 24%, H 21%"}, {"frequency_cm-1": 244, "symmetry": "Au", "relative_intensity": 0, "raman_active": false, "kinetic_energy": "O 54%"}, {"frequency_cm-1": 252, "symmetry": "Ag", "relative_intensity": null, "raman_active": true, "kinetic_energy": "O 48%, P 18%, H 15%"}, {"frequency_cm-1": 255, "symmetry": "Ag", "relative_intensity": null, "raman_active": true, "kinetic_energy": "O 56%"}, {"frequency_cm-1": 269, "symmetry": "Au", "relative_intensity": 0, "raman_active": false, "kinetic_energy": "O 70%"}, {"frequency_cm-1": 271, "symmetry": "Ag", "relative_intensity": null, "raman_active": true, "kinetic_energy": "O 46%, H 31%"}, {"frequency_cm-1": 271, "symmetry": "Au", "relative_intensity": 0, "raman_active": false, "kinetic_energy": "O 52%, C 20%"}, {"frequency_cm-1": 275, "symmetry": "Ag", "relative_intensity": null, "raman_active": true, "kinetic_energy": "H 61%, O 19%", "motion": "bends C₃H₈N groups"}, {"frequency_cm-1": 285, "symmetry": "Au", "relative_intensity": 3, "raman_active": false, "kinetic_energy": "O 61%"}, {"frequency_cm-1": 297, "symmetry": "Au", "relative_intensity": 1, "raman_active": false, "kinetic_energy": "H 60%, O 22%"}, {"frequency_cm-1": 298, "symmetry": "Ag", "relative_intensity": null, "raman_active": true, "kinetic_energy": "O 64%"}, {"frequency_cm-1": 300, "symmetry": "Ag", "relative_intensity": null, "raman_active": true, "kinetic_energy": "O 53%, H 24%"}, {"frequency_cm-1": 308, "symmetry": "Au", "relative_intensity": 2, "raman_active": false, "kinetic_energy": "H 60%, O 23%", "motion": "bends C₃H₈N groups"}, {"frequency_cm-1": 325, "symmetry": "Au", "relative_intensity": 0, "raman_active": false, "kinetic_energy": "O 38%, C 25%"}, {"frequency_cm-1": 331, "symmetry": "Ag", "relative_intensity": null, "raman_active": true, "kinetic_energy": "O 32%, C 31%, H 16%"}, {"frequency_cm-1": 369, "symmetry": "Ag", "relative_intensity": null, "raman_active": true, "kinetic_energy": "O 47%, H 17%"}, {"frequency_cm-1": 373, "symmetry": "Au", "relative_intensity": 0, "raman_active": false, "kinetic_energy": "O 51%"}, {"frequency_cm-1": 374, "symmetry": "Ag", "relative_intensity": null, "raman_active": true, "kinetic_energy": "O 55%, C 15%"}, {"frequency_cm-1": 388, "symmetry": "Au", "relative_intensity": 0, "raman_active": false, "kinetic_energy": "O 38%, C 21%, H 17%"}, {"frequency_cm-1": 422, "symmetry": "Au", "relative_intensity": 2, "raman_active": false, "kinetic_energy": "O 52%"}, {"frequency_cm-1": 426, "symmetry": "Ag", "relative_intensity": null, "raman_active": true, "kinetic_energy": "O 42%, N 19%, C 18%"}, {"frequency_cm-1": 441, "symmetry": "Ag", "relative_intensity": null, "raman_active": true, "kinetic_energy": "O 52%, H 19%"}, {"frequency_cm-1": 449, "symmetry": "Au", "relative_intensity": 1, "raman_active": false, "kinetic_energy": "O 67%"}, {"frequency_cm-1": 460, "symmetry": "Au", "relative_intensity": 1, "raman_active": false, "kinetic_energy": "O 30%, H 25%, C 21%"}, {"frequency_cm-1": 473, "symmetry": "Ag", "relative_intensity": null, "raman_active": true, "kinetic_energy": "O 34%, H 23%, C 18%"}, {"frequency_cm-1": 476, "symmetry": "Au", "relative_intensity": 3, "raman_active": false, "kinetic_energy": "O 64%, P 21%", "motion": "bends PO₃ groups"}, {"frequency_cm-1": 486, "symmetry": "Ag", "relative_intensity": null, "raman_active": true, "kinetic_energy": "O 68%, P 19%", "motion": "bends PO₃ groups"}, {"frequency_cm-1": 493, "symmetry": "Ag", "relative_intensity": null, "raman_active": true, "kinetic_energy": "O 63%, P 19%", "motion": "bends HPO₃ groups"}, {"frequency_cm-1": 497, "symmetry": "Ag", "relative_intensity": null, "raman_active": true, "kinetic_energy": "O 73%"}, {"frequency_cm-1": 503, "symmetry": "Au", "relative_intensity": 0, "raman_active": false, "kinetic_energy": "O 51%, P 16%"}, {"frequency_cm-1": 504, "symmetry": "Au", "relative_intensity": 2, "raman_active": false, "kinetic_energy": "O 73%"}, {"frequency_cm-1": 540, "symmetry": "Au", "relative_intensity": 2, "raman_active": false, "kinetic_energy": "O 79%", "motion": "bends PO₃ groups"}, {"frequency_cm-1": 557, "symmetry": "Ag", "relative_intensity": null, "raman_active": true, "kinetic_energy": "O 77%"}, {"frequency_cm-1": 566, "symmetry": "Ag", "relative_intensity": null, "raman_active": true, "kinetic_energy": "O 53%, P 27%"}, {"frequency_cm-1": 581, "symmetry": "Au", "relative_intensity": 5, "raman_active": false, "kinetic_energy": "O 48%, P 31%", "motion": "bends PO₃ groups"}, {"frequency_cm-1": 596, "symmetry": "Au", "relative_intensity": 0, "raman_active": false, "kinetic_energy": "O 55%, P 26%", "motion": "bends HPO₃ groups"}, {"frequency_cm-1": 598, "symmetry": "Ag", "relative_intensity": null, "raman_active": true, "kinetic_energy": "O 53%, P 28%"}, {"frequency_cm-1": 710, "symmetry": "Ag", "relative_intensity": null, "raman_active": true, "kinetic_energy": "H 95%", "motion": "turns H₂O groups"}, {"frequency_cm-1": 711, "symmetry": "Au", "relative_intensity": 0, "raman_active": false, "kinetic_energy": "H 95%", "motion": "turns H₂O groups"}, {"frequency_cm-1": 756, "symmetry": "Au", "relative_intensity": 0, "raman_active": false, "kinetic_energy": "C 43%, H 25%, P 16%"}, {"frequency_cm-1": 759, "symmetry": "Ag", "relative_intensity": null, "raman_active": true, "kinetic_energy": "C 43%, H 25%, P 18%"}, {"frequency_cm-1": 768, "symmetry": "Au", "relative_intensity": 2, "raman_active": false, "kinetic_energy": "C 50%, H 21%, P 17%", "motion": "stretches C–P"}, {"frequency_cm-1": 770, "symmetry": "Ag", "relative_intensity": null, "raman_active": true, "kinetic_energy": "C 51%, H 20%, P 16%", "motion": "stretches C–P"}, {"frequency_cm-1": 825, "symmetry": "Au", "relative_intensity": 2, "raman_active": false, "kinetic_energy": "H 57%, C 35%"}, {"frequency_cm-1": 832, "symmetry": "Ag", "relative_intensity": null, "raman_active": true, "kinetic_energy": "C 48%, H 42%", "motion": "bends C₃H₈N groups"}, {"frequency_cm-1": 849, "symmetry": "Au", "relative_intensity": 0, "raman_active": false, "kinetic_energy": "H 56%, C 36%", "motion": "bends C₃H₈N groups"}, {"frequency_cm-1": 849, "symmetry": "Ag", "relative_intensity": null, "raman_active": true, "kinetic_energy": "H 52%, C 39%", "motion": "bends C₃H₈N groups"}, {"frequency_cm-1": 865, "symmetry": "Au", "relative_intensity": 4, "raman_active": false, "kinetic_energy": "H 64%, C 22%"}, {"frequency_cm-1": 876, "symmetry": "Ag", "relative_intensity": null, "raman_active": true, "kinetic_energy": "H 80%", "motion": "turns H₂O groups"}, {"frequency_cm-1": 911, "symmetry": "Au", "relative_intensity": 0, "raman_active": false, "kinetic_energy": "H 49%, C 34%"}, {"frequency_cm-1": 915, "symmetry": "Ag", "relative_intensity": null, "raman_active": true, "kinetic_energy": "C 40%, H 39%, N 17%"}, {"frequency_cm-1": 927, "symmetry": "Au", "relative_intensity": 0, "raman_active": false, "kinetic_energy": "H 84%", "motion": "turns H₂O groups"}, {"frequency_cm-1": 933, "symmetry": "Ag", "relative_intensity": null, "raman_active": true, "kinetic_energy": "H 86%", "motion": "turns H₂O groups"}, {"frequency_cm-1": 970, "symmetry": "Ag", "relative_intensity": null, "raman_active": true, "kinetic_energy": "O 60%", "motion": "stretches P–O"}, {"frequency_cm-1": 974, "symmetry": "Au", "relative_intensity": 5, "raman_active": false, "kinetic_energy": "O 61%", "motion": "stretches P–O"}, {"frequency_cm-1": 984, "symmetry": "Au", "relative_intensity": 6, "raman_active": false, "kinetic_energy": "O 68%, P 18%", "motion": "stretches P–O"}, {"frequency_cm-1": 989, "symmetry": "Ag", "relative_intensity": null, "raman_active": true, "kinetic_energy": "H 38%, O 30%"}, {"frequency_cm-1": 993, "symmetry": "Ag", "relative_intensity": null, "raman_active": true, "kinetic_energy": "H 46%, O 39%"}, {"frequency_cm-1": 997, "symmetry": "Au", "relative_intensity": 1, "raman_active": false, "kinetic_energy": "H 79%", "motion": "bends HPO₃ groups"}, {"frequency_cm-1": 1008, "symmetry": "Au", "relative_intensity": 2, "raman_active": false, "kinetic_energy": "H 37%, C 24%, O 16%"}, {"frequency_cm-1": 1016, "symmetry": "Ag", "relative_intensity": null, "raman_active": true, "kinetic_energy": "H 37%, C 22%, O 20%"}, {"frequency_cm-1": 1025, "symmetry": "Au", "relative_intensity": 0, "raman_active": false, "kinetic_energy": "N 39%, C 34%, H 21%", "motion": "stretches C–N antisymmetrically"}, {"frequency_cm-1": 1029, "symmetry": "Ag", "relative_intensity": null, "raman_active": true, "kinetic_energy": "N 36%, C 29%, H 27%", "motion": "stretches C–N antisymmetrically"}, {"frequency_cm-1": 1047, "symmetry": "Ag", "relative_intensity": null, "raman_active": true, "kinetic_energy": "O 62%, P 35%", "motion": "stretches P–O"}, {"frequency_cm-1": 1049, "symmetry": "Au", "relative_intensity": 28, "raman_active": false, "kinetic_energy": "O 61%, P 34%", "motion": "stretches P–O"}, {"frequency_cm-1": 1069, "symmetry": "Ag", "relative_intensity": null, "raman_active": true, "kinetic_energy": "O 58%, P 33%", "motion": "stretches P–O"}, {"frequency_cm-1": 1096, "symmetry": "Au", "relative_intensity": 19, "raman_active": false, "kinetic_energy": "O 59%, P 35%", "motion": "stretches P–O"}, {"frequency_cm-1": 1117, "symmetry": "Au", "relative_intensity": 3, "raman_active": false, "kinetic_energy": "H 63%", "motion": "bends C₃H₈N groups"}, {"frequency_cm-1": 1124, "symmetry": "Ag", "relative_intensity": null, "raman_active": true, "kinetic_energy": "H 67%", "motion": "bends C₃H₈N groups"}, {"frequency_cm-1": 1139, "symmetry": "Au", "relative_intensity": 8, "raman_active": false, "kinetic_energy": "O 47%, P 35%", "motion": "stretches P–O antisymmetrically"}, {"frequency_cm-1": 1147, "symmetry": "Au", "relative_intensity": 14, "raman_active": false, "kinetic_energy": "O 51%, P 36%", "motion": "stretches P–O antisymmetrically"}, {"frequency_cm-1": 1149, "symmetry": "Ag", "relative_intensity": null, "raman_active": true, "kinetic_energy": "O 52%, P 38%", "motion": "stretches P–O antisymmetrically"}, {"frequency_cm-1": 1157, "symmetry": "Ag", "relative_intensity": null, "raman_active": true, "kinetic_energy": "O 49%, P 39%", "motion": "stretches P–O antisymmetrically"}, {"frequency_cm-1": 1187, "symmetry": "Au", "relative_intensity": 1, "raman_active": false, "kinetic_energy": "H 59%, C 22%, N 16%", "motion": "bends C₃H₈N groups"}, {"frequency_cm-1": 1187, "symmetry": "Ag", "relative_intensity": null, "raman_active": true, "kinetic_energy": "H 58%, C 22%, N 15%", "motion": "bends C₃H₈N groups"}, {"frequency_cm-1": 1246, "symmetry": "Ag", "relative_intensity": null, "raman_active": true, "kinetic_energy": "H 90%", "motion": "bends C₃H₈N groups"}, {"frequency_cm-1": 1247, "symmetry": "Au", "relative_intensity": 0, "raman_active": false, "kinetic_energy": "H 87%", "motion": "bends C₃H₈N groups"}, {"frequency_cm-1": 1302, "symmetry": "Ag", "relative_intensity": null, "raman_active": true, "kinetic_energy": "H 86%", "motion": "bends HPO₃ groups"}, {"frequency_cm-1": 1311, "symmetry": "Au", "relative_intensity": 2, "raman_active": false, "kinetic_energy": "H 87%"}, {"frequency_cm-1": 1323, "symmetry": "Au", "relative_intensity": 1, "raman_active": false, "kinetic_energy": "H 85%"}, {"frequency_cm-1": 1329, "symmetry": "Ag", "relative_intensity": null, "raman_active": true, "kinetic_energy": "H 83%", "motion": "bends C₃H₈N groups"}, {"frequency_cm-1": 1345, "symmetry": "Ag", "relative_intensity": null, "raman_active": true, "kinetic_energy": "H 73%, C 22%", "motion": "bends C₃H₈N groups"}, {"frequency_cm-1": 1345, "symmetry": "Au", "relative_intensity": 0, "raman_active": false, "kinetic_energy": "H 73%, C 22%", "motion": "bends C₃H₈N groups"}, {"frequency_cm-1": 1348, "symmetry": "Au", "relative_intensity": 0, "raman_active": false, "kinetic_energy": "H 74%, C 20%", "motion": "bends C₃H₈N groups"}, {"frequency_cm-1": 1354, "symmetry": "Ag", "relative_intensity": null, "raman_active": true, "kinetic_energy": "H 76%, C 18%", "motion": "bends C₃H₈N groups"}, {"frequency_cm-1": 1425, "symmetry": "Ag", "relative_intensity": null, "raman_active": true, "kinetic_energy": "H 93%", "motion": "bends C₃H₈N groups"}, {"frequency_cm-1": 1426, "symmetry": "Au", "relative_intensity": 0, "raman_active": false, "kinetic_energy": "H 93%", "motion": "bends C₃H₈N groups"}, {"frequency_cm-1": 1443, "symmetry": "Ag", "relative_intensity": null, "raman_active": true, "kinetic_energy": "H 91%", "motion": "bends C₃H₈N groups"}, {"frequency_cm-1": 1449, "symmetry": "Au", "relative_intensity": 0, "raman_active": false, "kinetic_energy": "H 86%", "motion": "bends C₃H₈N groups"}, {"frequency_cm-1": 1453, "symmetry": "Ag", "relative_intensity": null, "raman_active": true, "kinetic_energy": "H 81%", "motion": "bends C₃H₈N groups"}, {"frequency_cm-1": 1455, "symmetry": "Au", "relative_intensity": 0, "raman_active": false, "kinetic_energy": "H 87%", "motion": "bends C₃H₈N groups"}, {"frequency_cm-1": 1458, "symmetry": "Ag", "relative_intensity": null, "raman_active": true, "kinetic_energy": "H 93%", "motion": "bends C₃H₈N groups"}, {"frequency_cm-1": 1463, "symmetry": "Au", "relative_intensity": 0, "raman_active": false, "kinetic_energy": "H 92%", "motion": "bends C₃H₈N groups"}, {"frequency_cm-1": 1473, "symmetry": "Ag", "relative_intensity": null, "raman_active": true, "kinetic_energy": "H 95%", "motion": "bends C₃H₈N groups"}, {"frequency_cm-1": 1481, "symmetry": "Au", "relative_intensity": 1, "raman_active": false, "kinetic_energy": "H 95%", "motion": "bends C₃H₈N groups"}, {"frequency_cm-1": 1495, "symmetry": "Au", "relative_intensity": 0, "raman_active": false, "kinetic_energy": "H 96%", "motion": "bends C₃H₈N groups"}, {"frequency_cm-1": 1507, "symmetry": "Au", "relative_intensity": 2, "raman_active": false, "kinetic_energy": "H 88%", "motion": "bends C₃H₈N groups"}, {"frequency_cm-1": 1511, "symmetry": "Ag", "relative_intensity": null, "raman_active": true, "kinetic_energy": "H 88%", "motion": "bends C₃H₈N groups"}, {"frequency_cm-1": 1517, "symmetry": "Ag", "relative_intensity": null, "raman_active": true, "kinetic_energy": "H 97%", "motion": "bends C₃H₈N groups"}, {"frequency_cm-1": 1667, "symmetry": "Au", "relative_intensity": 3, "raman_active": false, "kinetic_energy": "H 93%", "motion": "bends H₂O groups"}, {"frequency_cm-1": 1669, "symmetry": "Ag", "relative_intensity": null, "raman_active": true, "kinetic_energy": "H 94%", "motion": "bends H₂O groups"}, {"frequency_cm-1": 2134, "symmetry": "Au", "relative_intensity": 100, "raman_active": false, "kinetic_energy": "H 89%", "motion": "stretches O–H"}, {"frequency_cm-1": 2140, "symmetry": "Ag", "relative_intensity": null, "raman_active": true, "kinetic_energy": "H 89%", "motion": "stretches O–H"}, {"frequency_cm-1": 2943, "symmetry": "Ag", "relative_intensity": null, "raman_active": true, "kinetic_energy": "H 92%", "motion": "stretches N–H"}, {"frequency_cm-1": 2950, "symmetry": "Au", "relative_intensity": 26, "raman_active": false, "kinetic_energy": "H 92%", "motion": "stretches N–H"}, {"frequency_cm-1": 3044, "symmetry": "Ag", "relative_intensity": null, "raman_active": true, "kinetic_energy": "H 95%", "motion": "stretches C–H symmetrically"}, {"frequency_cm-1": 3045, "symmetry": "Au", "relative_intensity": 0, "raman_active": false, "kinetic_energy": "H 95%", "motion": "stretches C–H symmetrically"}, {"frequency_cm-1": 3052, "symmetry": "Ag", "relative_intensity": null, "raman_active": true, "kinetic_energy": "H 94%", "motion": "stretches C–H symmetrically"}, {"frequency_cm-1": 3053, "symmetry": "Au", "relative_intensity": 0, "raman_active": false, "kinetic_energy": "H 95%", "motion": "stretches C–H symmetrically"}, {"frequency_cm-1": 3059, "symmetry": "Au", "relative_intensity": 0, "raman_active": false, "kinetic_energy": "H 97%", "motion": "stretches C–H symmetrically"}, {"frequency_cm-1": 3061, "symmetry": "Ag", "relative_intensity": null, "raman_active": true, "kinetic_energy": "H 97%", "motion": "stretches C–H symmetrically"}, {"frequency_cm-1": 3103, "symmetry": "Au", "relative_intensity": 0, "raman_active": false, "kinetic_energy": "H 90%", "motion": "stretches C–H antisymmetrically"}, {"frequency_cm-1": 3103, "symmetry": "Ag", "relative_intensity": null, "raman_active": true, "kinetic_energy": "H 90%", "motion": "stretches C–H antisymmetrically"}, {"frequency_cm-1": 3129, "symmetry": "Au", "relative_intensity": 39, "raman_active": false, "kinetic_energy": "H 93%", "motion": "stretches O–H"}, {"frequency_cm-1": 3132, "symmetry": "Ag", "relative_intensity": null, "raman_active": true, "kinetic_energy": "H 91%", "motion": "stretches C–H antisymmetrically"}, {"frequency_cm-1": 3135, "symmetry": "Au", "relative_intensity": 7, "raman_active": false, "kinetic_energy": "H 91%", "motion": "stretches C–H antisymmetrically"}, {"frequency_cm-1": 3139, "symmetry": "Ag", "relative_intensity": null, "raman_active": true, "kinetic_energy": "H 93%", "motion": "stretches O–H"}, {"frequency_cm-1": 3158, "symmetry": "Au", "relative_intensity": 0, "raman_active": false, "kinetic_energy": "H 90%", "motion": "stretches C–H antisymmetrically"}, {"frequency_cm-1": 3158, "symmetry": "Ag", "relative_intensity": null, "raman_active": true, "kinetic_energy": "H 90%", "motion": "stretches C–H antisymmetrically"}, {"frequency_cm-1": 3174, "symmetry": "Au", "relative_intensity": 0, "raman_active": false, "kinetic_energy": "H 90%", "motion": "stretches C–H antisymmetrically"}, {"frequency_cm-1": 3174, "symmetry": "Ag", "relative_intensity": null, "raman_active": true, "kinetic_energy": "H 90%", "motion": "stretches C–H antisymmetrically"}, {"frequency_cm-1": 3201, "symmetry": "Ag", "relative_intensity": null, "raman_active": true, "kinetic_energy": "H 95%", "motion": "stretches O–H"}, {"frequency_cm-1": 3221, "symmetry": "Au", "relative_intensity": 38, "raman_active": false, "kinetic_energy": "H 95%", "motion": "stretches O–H"}]}, "ground_state": {"method": "r²SCAN+rVV10", "program": "dft", "energy_above_hull_meV_per_atom": 112, "magnetic_order": "none"}, "notes_on_the_results": {"notes": ["The Born charges, as means over directions and each element's atoms, are −0.56 for N, 0.34 for H, 2.15 for Zn, −0.02 for C, 3.00 for P and −1.60 for O. A line's dipole needn't follow from the mean Born charges, since their principal values run from −0.03 to 2.55 for H, from −0.46 to 0.53 for C and from −2.91 to −0.77 for O.", "A proton lies in a short hydrogen bond, which harmonic vibrations describe poorly."]}, "run_times": {"this_property": ["r²SCAN+rVV10 finite-difference Γ-point phonons with their ground state (50 atoms, 3×3×3 k-mesh): 25 min on 16 vCPUs (Intel Xeon).", "r²SCAN DFPT permittivity and Born charges with their ground state (50 atoms, 3×3×3 k-mesh, further k-points of its own for the field's response): 52 s on 16 vCPUs (Intel Xeon).", "Together these used 6.9 vCPU-hours."]}}